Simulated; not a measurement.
{"property": "adsorption energy", "adsorbate": "iPrOH", "adsorbate_name": "isopropanol", "adsorbate_formula": "C3H8O", "surface": "α-quartz SiO₂(0001) with 9.7 geminal silanols per nm²", "series": ["Adsorption of water and the alcohols, ROH, on α-quartz SiO₂(0001) with 9.7 geminal silanols per nm², changing the group R", "Adsorption of iPrOH on hydroxylated SiO₂, changing its form and face"], "definition": "The energy of the slab with one adsorbate, less those of the relaxed clean slab and the free adsorbate, so that a negative one means binding. It has no zero-point, thermal or spin–orbit term.", "method": "Plane-wave PAW DFT, with a dipole correction and Gaussian smearing of 0.01 eV, extrapolated to none. r²SCAN+rVV10 relaxed the slabs at a cutoff of 570 eV with the Γ point. rev-vdW-DF2, RPBE-D3, HSE06-D3 and ωB97M-V are self-consistent single points on those structures, at 510 eV (570 for ωB97M-V). D3 is the dftd3 library's, with zero damping for RPBE and Becke–Johnson damping for HSE06. The free adsorbate is in a box, at Γ, relaxed from a conformer that the learned potential OrbMol chose. The DFT code's cutoffs are the middle of a smooth edge, and its single points have its search for lower electronic states. The slab's runs have no spin, and that with the adsorbate was tested for a magnetic state.", "slab": "The slab was cut from the bulk crystal, with five planes of Si. Its lowest layers are held at the bulk's places, and their cut bonds are capped with OH. Its top was annealed with the learned potential PET-MAD-S 1.6, and r²SCAN+rVV10 then chose among several forms. Its cell has 35 Si, 84 O and 28 H, and one adsorbate on one side, which is 0.70 per nm².", "search": "The learned potential PET-MAD with D3 and another learned potential proposed poses from 240 starts and 48 further moves. DFT took a few steps in 10 trials, and went on to relax 5. The search was for the whole molecule, and didn't look for its reactions, whose products may lie much lower. Starts were put in contact, so a barrier may lie between the gas and a structure here.", "known_errors": "Against 14 measured energies of small molecules on hydroxylated silica, r²SCAN+rVV10 failed our check. It missed them by 0.51 eV on average (95% of their mean), mostly binding too strongly, and changes between like cases by 0.30 eV (326%). The other methods' errors in the energies were 83% in rev-vdW-DF2, 78% in RPBE-D3, 101% in HSE06-D3 and 93% in ωB97M-V. All but one of those cases set a powder against the best site of a small patch of glass, which has deep hollows and strained Si. They leave out additions across a Si–O bond, by a rule made after the first results. On quartz, the one crystal, r²SCAN+rVV10's error was 5%. In 76 adsorptions of molecules on silicon and, less often, its oxide and nitride, mostly weak ones, the mean differences from our values corrected to CCSD(T) were 8% (0.05 eV) for r²SCAN+rVV10, 10% for rev-vdW-DF2, 12% for ωB97M-V, 15% for RPBE-D3 and 17% for HSE06-D3. In 70 random cases, two searches that were at least as thorough as this one differed by over 0.05 eV in five (by up to 1.2 eV, or about 50%), and in a sixth only one of them found a minimum with the molecule whole. So a lower structure is missed in a few per cent or more. In 25 cases, 1.3 to 2 times the area moved the energy by 0.02 eV on average (1%), and 0.19 at most. In 27 cases on nine crystalline faces, a slab half as thick again moved it by 0.01 eV on average (1%) and 0.08 at most, but on rutile TiO₂(110) the thickness moved it by up to 0.3 eV (12%).", "adsorption_energy_eV": {"r²SCAN+rVV10": -0.75, "rev-vdW-DF2": -0.71, "RPBE-D3": -0.6, "HSE06-D3": -0.74, "ωB97M-V": -0.67}, "agreement": "The 5 functionals agree on the sign. They span 0.15 eV, or 20% of r²SCAN+rVV10's value.", "log10_of_the_desorption_rate_per_s": {"about": "Only an estimate, which takes the binding energy for the barrier. Its prefactor of 1e16 per second is assumed, and could be off by two or three powers of ten. Each 0.1 eV of error in the energy is about another, and r²SCAN+rVV10 mostly binds too strongly, so the true rate is probably higher, and may lie outside the range. A reaction may come first.", "150 °C": {"r²SCAN+rVV10": 7, "range_over_the_functionals": [7, 9]}, "300 °C": {"r²SCAN+rVV10": 9, "range_over_the_functionals": [9, 11]}}, "in_r²SCAN+rVV10": {"geometry": {"about": "A bond here is a distance within 0.4 Å of the sum of two covalent radii, or 0.3 Å with H.", "binding": "No atom of it is within bonding distance of the surface. It donates 1 hydrogen bond and accepts 1 hydrogen bond.", "hydrogen_bonds_ang": [{"surface O–H···O": 1.54}, {"adsorbate O–H···O": 1.82}], "height_of_its_lowest_O_over_the_outermost_O_ang": 1.93, "its_most_changed_bonds_free_and_adsorbed_ang": {"O–H": [[0.961, 0.976]], "C–O": [[1.432, 1.446]]}, "largest_move_in_the_slab_but_for_H_ang": {"O": 0.39}, "shortest_distance_to_its_periodic_images_ang": 8.67}, "parts_of_the_energy_eV": {"straining_the_slab": 0.31, "straining_the_adsorbate": 0.02, "joining_the_two_in_those_shapes": -1.08}, "rVV10's_term_within_the_whole_eV": -0.21, "bader_charges_e": {"net_on_the_adsorbate's_atoms": 0.04, "at_its_closest_bonds_before_and_after": {"surface H (which had bonds to 1 O)": [0.64, 0.67], "adsorbate O (which had bonds to 1 C and 1 H)": [-1.11, -1.16], "adsorbate H (which had bonds to 1 O)": [0.55, 0.62], "surface O (which had bonds to 1 H and 1 Si)": [-1.5, -1.5]}}, "dipole_of_the_free_adsorbate_debye": 1.6, "shift_of_the_vacuum_level_on_adsorption_eV": -0.21, "other_relaxed_structures": [{"binding": "No atom of it is within bonding distance of the surface. It donates 1 hydrogen bond and accepts 1 hydrogen bond.", "energy_from_the_same_zero_eV": -0.72}, {"binding": "No atom of it is within bonding distance of the surface. It accepts 1 hydrogen bond.", "energy_from_the_same_zero_eV": -0.46}], "structure": {"about": "In Å, from the slab's nearest atom, with z along the outward normal.", "cell_ang": [[12.878, 0.0, 0.0], [-6.439, 11.153, 0.0], [0.0, 0.0, 30.0]], "adsorbate": ["C -2.00 -2.40 2.21", "C -0.83 -1.91 1.38", "C 0.48 -1.97 2.12", "O -1.04 -0.53 1.00", "H -2.07 -1.82 3.13", "H -2.94 -2.31 1.66", "H -1.87 -3.46 2.47", "H -0.77 -2.51 0.46", "H 1.30 -1.59 1.50", "H 0.43 -1.38 3.03", "H 0.71 -3.00 2.39", "H -1.85 -0.47 0.46"], "nearest_atoms_of_the_slab": ["H 0.00 0.00 0.00", "O -2.96 -0.33 -0.98", "H -3.32 -1.24 -1.05", "O 0.64 0.35 -0.70", "O -3.44 -2.98 -0.86", "O 2.04 -1.93 -1.10", "H 1.62 -2.80 -0.95", "H 0.29 -4.71 -0.84", "O -1.20 -2.91 -2.28", "H -4.38 -3.22 -0.88", "O 1.24 -4.52 -0.82", "Si -3.45 0.97 -1.81", "Si -2.45 -3.85 -1.83", "O -1.70 -5.08 -1.09", "Si 1.34 -0.63 -1.77", "O -2.12 1.76 -2.28", "H 3.99 -1.57 -0.81", "H 0.81 2.00 -0.87", "O -4.33 1.97 -0.86"]}}, "orbital_levels_from_the_vacuum_eV": {"about": "A thin slab's edges differ from a thick crystal's, and may be those of either face. An empty level within 1.2 eV of the vacuum is left out.", "r²SCAN+rVV10": {"clean_slab_over_the_whole_zone": {"highest_filled": -8.37, "lowest_empty": -1.91}, "free_adsorbate": {"highest_filled": -6.49}, "with_the_adsorbate_on_the_mesh": {"highest_filled": -7.25, "lowest_empty": -1.69, "shares_of_those_on_the_adsorbate": [0.88, 0.02]}}, "HSE06": {"clean_slab_over_the_whole_zone": {"highest_filled": -9.29, "lowest_empty": -1.64}, "free_adsorbate": {"highest_filled": -7.42}, "with_the_adsorbate_on_the_mesh": {"highest_filled": -8.11, "lowest_empty": -1.43, "shares_of_those_on_the_adsorbate": [0.89, 0.02]}}}, "runs_below": "They are those on the slab with its adsorbate, and any that ran out of memory. The references' had like inputs, and are left out with their warnings. The first steps were stopped after six on purpose, which the DFT code can call a failure.", "run_times": ["relaxations with a learned potential, and not DFT (159 atoms): 34 s on one shared H100.", "search for poses with the learned potential PET-MAD-S 1.6.0 and D3 (159 atoms): 3,141 s on 16 vCPUs (AMD EPYC).", "r²SCAN+rVV10 first steps from several poses in the DFT code, 3 runs (159 atoms): 171 to 378 s each on 8 vCPUs (AMD EPYC).", "r²SCAN+rVV10 relaxation, 4 runs (159 atoms): 40 to 298 s each on 8 vCPUs (AMD EPYC).", "r²SCAN+rVV10 single point, 3 runs (159 atoms): 140 to 229 s each on 8 vCPUs (AMD EPYC).", "rev-vdW-DF2 and RPBE single points (159 atoms): 56 s on 8 vCPUs (AMD EPYC).", "HSE06 single point (159 atoms): 14 s on one H200.", "ωB97M-V single point (159 atoms): 23 s on one H200."]}